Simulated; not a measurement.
{"formula": "Ce5Cr2S12", "space_group": "C2/m", "property": "Bader charges", "method": {"name": "r²SCAN, with Bader's analysis of the density", "program": "our DFT code", "known_error": "In our tests on over 100 crystals, our DFT code's and VASP's mean charges of an element differed by 0.01 e in the median, and by about 0.3 e at most, in perchlorates, where our DFT code's match a calculation with all the electrons."}, "notes": ["Sites are numbered by element in the order of the structure's list, and are given only where an element's atoms differ by 0.05 e or more.", "A Bader charge is not an oxidation state: in a salt it's usually smaller, and in an alloy it also counts how the atoms share the space.", "Our own script averages the atoms' charges, and gives any maximum of the density on a bond between two like atoms of a non-metal or metalloid to those atoms.", "Electrons between the atoms, as in an electride, count as an atom's unless the density has a maximum there.", "The remaining notes are on the crystal's structure and ground state.", "r²SCAN leaves the 4f electron of trivalent Ce at the Fermi level, which can make an insulator a metal. A partly filled 4f shell has several states in r²SCAN, and a calculation can end in one that is up to 0.1 eV per atom above the lowest.", "Without a U, r²SCAN can turn an insulating sulfide or selenide with moments into a metal, as r²SCAN did GaV₄S₈ in our tests, though most such metals had no gap in HSE06 either.", "r²SCAN can give a metal moments that are too large, or that the real one lacks, and can choose the wrong order."], "values": {"mean_charges_e": {"Ce": 1.98, "Cr": 1.43, "S": -1.06}, "charges_of_unlike_sites_e": {"S1": -0.94, "S2": -1.04, "S3": -1.15, "S4": -1.05}, "mean_basin_volumes_Å3": {"Ce": 19.2, "Cr": 9.6, "S": 27.4}}, "structure": {"cell": {"a": 15.275, "b": 7.047, "c": 8.609, "beta": 106.63}, "sites": [["Ce", "2a", 0, 0, 0], ["Ce", "4i", 0.3049, 0, 0.1532], ["Ce", "4i", 0.3137, 0, 0.6554], ["Cr", "4h", 0, 0.2482, 0.5], ["S", "4i", 0.0009, 0, 0.3125], ["S", "4i", 0.4977, 0, 0.3044], ["S", "8j", 0.15, 0.2486, 0.0722], ["S", "8j", 0.1641, 0.2508, 0.5842]], "relaxed_in": "r²SCAN", "starting_structure": "a calculated one from the Alexandria database"}, "ground_state": {"method": "r²SCAN", "program": "our DFT code", "energy_above_hull_meV_per_atom": 27, "magnetic_order": "ferromagnetic"}, "run_times": {"this_property": ["Our DFT code, r²SCAN single point with Bader charges (19 atoms, 240 k-points, spin-polarised): 1.9 min on 16 vCPUs (Intel Xeon)."]}}